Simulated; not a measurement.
{"formula": "Nb2S3", "space_group": "C2/m", "property": "electric field gradients and quadrupole couplings", "method": {"name": "r²SCAN", "program": "dft", "known_error": "In our tests on 74 crystals, none a known magnet or with a U, 83 quadrupole couplings lay typically 10% from the measured ones, but small ones can be far off, and in four salts with nearly degenerate d orbitals Fe's Mössbauer splittings were mostly 1.6 to 3 times too large."}, "notes": ["The gradients are for atoms at rest. Vzz is the tensor's principal value of largest size. A coupling is the size of eQVzz/h, for the isotope's tabulated quadrupole moment Q (Stone, IAEA, INDC(NDS)-0833, 2021). A site's number counts its element's sites in the structure's order.", "The gradients are those of the magnetic state, whose order, uneven filling of the orbitals or slight distortion can give a site a gradient or an asymmetry that the structure's symmetry forbids. Where it makes a site's atoms differ, the largest is given. An NQR line leaves out the hyperfine field of that order, which would split it."], "caution": "Some of these results are doubtful; see the notes after them.", "values": {"sites": {"Nb1": {"Vzz_1e21_V_per_m2": -3.58, "asymmetry": 0.47, "Vzz_axis": "at 51° to its shortest bond (to S)", "isotope": "93Nb", "quadrupole_coupling_size_MHz": 27.7, "highest_NQR_line_MHz": 4.54}, "Nb2": {"Vzz_1e21_V_per_m2": -3.59, "asymmetry": 0.28, "Vzz_axis": "at 43° to its shortest bond (to S)", "isotope": "93Nb", "quadrupole_coupling_size_MHz": 27.8, "highest_NQR_line_MHz": 4.6}, "S1": {"Vzz_1e21_V_per_m2": 1.06, "asymmetry": 0.74, "isotope": "33S", "quadrupole_coupling_size_MHz": 1.79, "highest_NQR_line_MHz": 0.971}, "S2": {"Vzz_1e21_V_per_m2": 2.1, "asymmetry": 0.0, "isotope": "33S", "quadrupole_coupling_size_MHz": 3.53, "highest_NQR_line_MHz": 1.76}, "S3": {"Vzz_1e21_V_per_m2": -4.62, "asymmetry": 0.45, "isotope": "33S", "quadrupole_coupling_size_MHz": 7.76, "highest_NQR_line_MHz": 4.01}}}, "structure": {"cell": {"a": 13.47, "b": 3.343, "c": 9.688, "beta": 124.16}, "sites": [["Nb", "4i", 0.1552, 0, 0.3685], ["Nb", "4i", 0.2556, 0, 0.1327], ["S", "4i", 0.0951, 0, 0.8302], ["S", "4i", 0.3661, 0, 0.4616], ["S", "4i", 0.3759, 0, 0.8458]], "relaxed_in": "r²SCAN", "starting_structure": "a guess, made by putting other elements into another crystal's structure, and relaxing or resizing it with learned potentials"}, "ground_state": {"method": "r²SCAN", "program": "dft", "energy_above_hull_meV_per_atom": 76, "magnetic_order": "ferromagnetic", "kind_of_order_is_decided_in_this_method": false}, "notes_on_the_results": {"notes": ["By Löwdin's projections, Nb1's d orbitals hold 4.16 electrons, and dxy + dx²−y² − (dxz + dyz)/2 − dz² is −0.03, with z along the axis of Vzz; Nb2's d orbitals hold 4.15 electrons, and dxy + dx²−y² − (dxz + dyz)/2 − dz² is −0.05, with z along the axis of Vzz. These counts move charge from anions to cations, so they compare only between sites with like neighbours, and to about 0.03 electron. A positive imbalance makes Vzz more positive, but uneven p orbitals, which aren't counted, often outweigh it.", "At S1, S2 and S3, a coarser mesh of k-points may change the gradient by up to a quarter, or by 0.04 × 10²¹ V/m² where it is small.", "The remaining notes are on the crystal's structure and ground state.", "The crystal lies 76 meV per atom above another structure of this formula, one from our own calculations in space group P6_322.", "The magnetic order is undecided, since the lowest states are too close to rank with confidence. DFT often gives a metal weak moments that the real one lacks, so this one's may not be real."]}, "run_times": {"this_property": ["r²SCAN single point with electric field gradients, 2 runs (10 atoms, spin-polarised): 55 s (1,120 k-points) and 94 s (2,160 k-points) on 16 vCPUs (AMD EPYC).", "r²SCAN single point (10 atoms, 540 k-points, spin-polarised): 41 s on 16 vCPUs (AMD EPYC).", "Together these used 51 vCPU-minutes."]}}